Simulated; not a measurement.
{"formula": "CrSiSe3", "space_group": "R-3", "property": "orbital make-up of the electronic states", "method": {"name": "r²SCAN+rVV10, with Löwdin's projections of the states", "program": "our DFT code", "known_error": "In our tests on 61 crystals, our DFT code and VASP agreed within 0.05 eV on a centre and 1 point on a share nine times in ten, but another choice of orbitals often changes a share by 10 to 60% of itself, and typically moves a centre by 0.1 eV, or by 0.3 for an early metal's d and 0.7 for a metal's p."}, "notes": ["Our DFT code projects the states on free atoms' orbitals, made orthogonal by Löwdin's method, and our own script averages over energy, so counts and shares are approximate.", "A shell's centre is the mean energy of the middle 80% of its filled states, over all its element's atoms, and its marks are the means around their 10% and 90% points. Its count includes its share of the bonds, so a formally empty shell has one too.", "Energies are from the valence-band top, and states are counted down to −17 eV. A shell may have gaps between its marks, so its centre is a mean and needn't be a level. Weight in a distant band can pull a mark far out, and the centre too.", "The shares of the highest filled and the lowest empty state are means over any states that are degenerate with them. Those within 0.3 eV can differ, since a flatter band nearby can outweigh that state.", "The rest of the states lies in shells that aren't named, such as most elements' outer s, or in no orbital, as between the atoms. Most metals' empty p shells aren't projected on, so their neighbours' counts and shares take in part of that weight.", "These states are calculated without spin–orbit coupling, which would split Se 4p.", "The remaining notes are on the crystal's structure and ground state.", "Without a U, the gap in r²SCAN+rVV10 of a compound with moments on an open d shell can be several times too narrow.", "r²SCAN+rVV10 can choose the wrong magnetic order, or give one to a crystal that really has none."], "values": {"filled_shells": {"Cr 3d": {"electrons_per_atom": 4.7, "centre_eV": -1.83, "lower_mark_eV": -4.0, "upper_mark_eV": -0.7}, "Si 3p": {"electrons_per_atom": 2.4, "centre_eV": null, "lower_mark_eV": null, "upper_mark_eV": -0.9}, "Se 4p": {"electrons_per_atom": 4.5, "centre_eV": -2.55, "lower_mark_eV": -5.2, "upper_mark_eV": -0.6}}, "shares_within_0.3_eV_of_the_valence_band_top_percent": {"Se 4p": 67, "Cr 3d": 15, "Si 3p": 11, "the rest": 7}, "shares_within_0.3_eV_of_the_conduction_band_bottom_percent": {"Cr 3d": 53, "Se 4p": 33, "Si 3p": 5, "the rest": 9}, "shares_of_the_highest_filled_state_percent": {"Se 4p": 92, "Cr 3d": 2, "Si 3p": 1, "the rest": 5}, "shares_of_the_lowest_empty_state_percent": {"Cr 3d": 56, "Se 4p": 28, "Si 3p": 5, "the rest": 10}}, "structure": {"cell": {"a": 6.215, "c": 19.743}, "sites": [["Cr", "6c", 0, 0, 0.1663], ["Si", "6c", 0, 0, 0.4434], ["Se", "18f", 0.0014, 0.3588, 0.4171]], "relaxed_in": "r²SCAN+rVV10", "starting_structure": "a calculated one, made by putting other elements into a structure from the Materials Project or the Crystallography Open Database and relaxing it with the learned potential PET-OMat"}, "ground_state": {"method": "r²SCAN+rVV10", "program": "our DFT code", "energy_above_hull_meV_per_atom": 0, "magnetic_order": "antiferromagnetic"}, "notes_on_the_results": {"notes": ["Part of Si 3p lies far down, among the s bands, which pull its lower mark down to −12.9 eV, and can pull its centre too, which comes out at −5.15 eV, so neither is given as a value."]}, "run_times": {"this_property": ["Our DFT code, r²SCAN+rVV10 single point with density of states (10 atoms, 5×5×5 k-mesh, 11×11×11 k-mesh for the density of states, spin-polarised): 78 s on 16 vCPUs (AMD EPYC)."]}}